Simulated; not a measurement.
{"formula": "MgRu5Al6", "space_group": "Immm", "property": "electric field gradients and quadrupole couplings", "method": {"name": "r²SCAN", "program": "dft", "known_error": "In our tests on 74 crystals, 83 quadrupole couplings of various elements lay typically 10% from the measured ones, and within 25% four times in five, though small ones can be far off."}, "notes": ["The gradients are for atoms at rest. Vzz is the tensor's principal value of largest size. A coupling is the size of eQVzz/h, for the isotope's tabulated quadrupole moment Q (Stone, IAEA, INDC(NDS)-0833, 2021). A site's number counts its element's sites in the structure's order."], "caution": "Some of these results are doubtful; see the notes after them.", "structure": {"cell": {"a": 4.25, "b": 6.166, "c": 12.561}, "sites": [["Mg", "2a", 0, 0, 0], ["Ru", "2d", 0.5, 0, 0.5], ["Ru", "4i", 0, 0, 0.3296], ["Ru", "4j", 0.5, 0, 0.1496], ["Al", "4h", 0, 0.2162, 0.5], ["Al", "8l", 0, 0.2685, 0.1763]], "relaxed_in": "r²SCAN", "starting_structure": "a guess, made by putting other elements into another crystal's structure, and relaxing or resizing it with learned potentials"}, "values": {"sites": {"Mg": {"Vzz_1e21_V_per_m2": 1.3, "asymmetry": 0.82, "isotope": "25Mg", "quadrupole_coupling_size_MHz": 6.24, "highest_NQR_line_MHz": 1.7}, "Ru1": {"Vzz_1e21_V_per_m2": 8.2, "asymmetry": 0.11, "isotope": "101Ru", "quadrupole_coupling_size_MHz": 91.2, "highest_NQR_line_MHz": 27.3}, "Ru2": {"Vzz_1e21_V_per_m2": -1.04, "asymmetry": 0.56, "isotope": "101Ru", "quadrupole_coupling_size_MHz": 11.5, "highest_NQR_line_MHz": 3.29}, "Ru3": {"Vzz_1e21_V_per_m2": 2.0, "asymmetry": 0.14, "isotope": "101Ru", "quadrupole_coupling_size_MHz": 22.2, "highest_NQR_line_MHz": 6.64}, "Al1": {"Vzz_1e21_V_per_m2": 1.28, "asymmetry": 0.1, "Vzz_axis": "along a", "isotope": "27Al", "quadrupole_coupling_size_MHz": 4.53, "highest_NQR_line_MHz": 1.36}, "Al2": {"Vzz_1e21_V_per_m2": 1.0, "asymmetry": 0.28, "Vzz_axis": "along its bonds to Mg and Ru", "isotope": "27Al", "quadrupole_coupling_size_MHz": 3.54, "highest_NQR_line_MHz": 1.05}}}, "ground_state": {"method": "r²SCAN", "program": "dft", "energy_above_hull_meV_per_atom": 0, "magnetic_order": "none"}, "notes_on_the_results": {"notes": ["By Löwdin's projections, Al1's p orbital along the axis of Vzz holds 0.73 electrons, and the two across it 0.76 each on average; Al2's p orbital along the axis of Vzz holds 0.74 electrons, and the two across it 0.73 each on average. These counts move charge from anions to cations, so they compare only between sites with like neighbours, and to about 0.03 electron. In our tests an imbalance of under 0.2 electron followed the gradient poorly.", "At Mg, Ru1, Ru2 and Ru3, a coarser mesh of k-points may change the gradient by up to a quarter, or by 0.04 × 10²¹ V/m² where it is small.", "Where the asymmetry is near 1, Vzz's sign and axis say little."]}, "run_times": {"this_property": ["r²SCAN single point with electric field gradients (12 atoms, 1,125 k-points): 11 s on 16 vCPUs (AMD EPYC).", "r²SCAN single point with electric field gradients (12 atoms, 540 k-points): 20 s on 4 vCPUs (AMD EPYC).", "r²SCAN single point (12 atoms, 540 k-points): 25 s on 4 vCPUs (AMD EPYC).", "Together these used 5.9 vCPU-minutes."]}}